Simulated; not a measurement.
{"formula": "Bi2TeSe2", "space_group": "R-3m", "property": "point defect", "of": {"defect": "Se on Bi's site"}, "method": {"name": "r²SCAN+rVV10 supercell at one k-point, searched from several starting structures in PBEsol, corrected for its size, and set against HSE06's band edges", "program": "VASP 6.6.1, with our DFT code for the band edges and the permittivity, and pydefect 0.10.1 for the correction", "known_error": "This sort of defect wasn't checked systematically, but donors' levels deeper than 0.1 eV were 0.4 eV from measured ones on average, and anion vacancies' 0.6 eV; formation energies were 0.5 eV off for Schottky and Frenkel pairs, nearly all in halides, and a like calculation of neutral oxygen vacancies was 0.8 eV off."}, "notes": ["Charges from +1 to −1 were calculated, in a supercell of 50 atoms whose images lie 11.2 Å apart. There, at one mean-value k-point, away from Γ, VASP relaxed ten defect structures with PBEsol, and then, with r²SCAN+rVV10, the best at each charge that the defect held. A relaxation stops, often at its first step in the second functional, once it is predicted to gain under 4 meV more in the first or 8 meV in the second, and that gain is counted. One that runs out of steps may have up to 50 meV left. The size correction (after Kumagai and Oba) uses a static permittivity of 16 to 104 by axis.", "The remaining notes are on the crystal's structure and ground state.", "The ground state's two gaps alone don't show whether spin–orbit coupling has inverted the bands.", "Without spin–orbit coupling, the gap in r²SCAN+rVV10 of a compound of Pb, Bi or Po can be far wider than the real one, as it is in PbTe and Bi₂Te₃.", "With spin–orbit coupling a gap in r²SCAN+rVV10 is usually too narrow, unless the bands are inverted, so it needn't be nearer the real one than the gap without."], "caution": "Some of these results are doubtful; see the notes after them.", "values": {"host_band_gap_eV": 1.19, "stable_charges": [1, -1], "transition_levels": [{"charges": "+1/-1", "above_valence_band_eV": 0.47, "below_conduction_band_eV": 0.72}], "formation_energy_with_fermi_level_at_valence_band_top_eV": {"+1": 0.96, "0": 1.59, "-1": 1.91}, "formation_energy_with_fermi_level_in_mid_gap_eV": 1.31, "growth_for_these_energies": {"favours_the_defect": "most", "chemical_potentials_from_elements_at_0_K_eV": {"Se": -0.24, "Bi": -0.74}, "in_equilibrium_with": ["the phases into which the crystal would decompose, in its place", "elemental Te", "solid Bi₂Se₃ from the Materials Project"]}, "opposite_growth": {"chemical_potentials_from_elements_at_0_K_eV": {"Se": -0.73, "Bi": 0.0}, "in_equilibrium_with": ["the phases into which the crystal would decompose, in its place", "elemental Bi", "solid Bi₂Te₂Se from the Materials Project"], "adds_to_formation_energy_eV": 1.23}, "capture_of_a_carrier": {"charge_before": 0, "captures": "hole", "zero_phonon_line_eV": 0.63, "relaxation_energy_eV": 0.48, "mean_phonon_energy_meV": 10, "huang_rhys_factor": 47.1, "classical_barrier_to_nonradiative_capture_eV": 0.01, "emission_peak_if_radiative_eV": null, "emission_width_at_300_K_eV": null}}, "structure": {"cell": {"a": 4.236, "c": 29.873}, "sites": [["Bi", "6c", 0, 0, 0.4043], ["Te", "3a", 0, 0, 0], ["Se", "6c", 0, 0, 0.2122]], "relaxed_in": "r²SCAN+rVV10", "starting_structure": "a calculated one from the Materials Project"}, "ground_state": {"method": "r²SCAN+rVV10", "program": "our DFT code", "energy_above_hull_meV_per_atom": 41, "magnetic_order": "none"}, "notes_on_the_results": {"notes": ["Aligned by the mean electrostatic potential, HSE06's valence-band top lies 0.18 eV below r²SCAN+rVV10's, and its conduction-band bottom 0.03 eV above r²SCAN+rVV10's, whose gap is 0.98 eV with the supercell's settings. These values leave out spin–orbit coupling, which narrows the ground state's gap by 0.92 eV. Unless it is said below, a deep level stays put while those edges move, so its depth changes by that edge's shift.", "The level (+1/−1) takes more than one electron at once (negative U), and there the charge 0 lies 0.16 eV higher.", "At a charge of +1, it has 3 Se at 2.57 to 2.62 Å and 3 Te at 3.02 Å, where Bi had 3 Se at 2.87 Å and 3 Te at 3.24 Å. At a charge of −1, it has 3 Se at 2.55 to 2.64 Å, where Bi had 3 Se at 2.87 Å and 3 Te at 3.24 Å, and lies 1.3 Å off the site.", "These energies put the crystal 41 meV per atom above its competing phases of other formulas, so it is taken as level with them, which narrows the chemical potentials' range or fixes them.", "At a charge of 0 the defect can capture a hole from the valence-band top, which frees 0.63 eV. The atoms then move, by 11.3 amu^½ Å in mass-weighted distance, and give 0.48 eV to phonons, so the emission peaks at 0.15 eV. Of that relaxation, 0.07 eV is the correction for the cell's size, mostly for the ions' polarisation beyond it. The motion and its forces are only those within the cell. By the forces that set off that motion, the phonons' mean energy is 10 meV, and so the Huang–Rhys factor is 47. That makes the band 0.17 eV wide at half its height in the cold, and 0.37 eV at 300 K. The two states' parabolas cross 0.01 eV up, which is the classical barrier to capture without light. Any error in HSE06's gap passes into these energies. This capture is at the level (+1/0), 0.63 eV above the valence-band top and 0.56 eV below the conduction-band bottom. That isn't among the levels above, since the state at a charge of 0 misses being stable by 0.16 eV where it comes nearest. In that state, with one unpaired electron and 50% of the atoms' spin on two Se, it has 3 Se at 2.46 to 2.62 Å, where Bi had 3 Se at 2.87 Å and 3 Te at 3.24 Å, and lies 0.8 Å off the site. Stiff modes rule the phonons' mean energy, so the Huang–Rhys factor is a lower bound. By these energies so much of what the capture frees goes to phonons that it would hardly give light, so its peak and width are only for information. In our tests in GaN, this method's emission peaks were 0.15 to 0.9 eV too low.", "Places off the site weren't searched at a charge of +1, and so small an ion may lie lower at one. Only the nearest neighbours are listed, so longer bonds may be left out.", "The remaining notes are on the crystal's structure and ground state.", "Another structure of this formula, one from the Materials Project in space group R3m, lies 40 meV per atom below the crystal."]}, "run_times": {"this_property": ["Our DFT code, r²SCAN single point, 2 runs (5 atoms): 6 s (81 k-points) and 6 s (338 k-points) on 4 vCPUs (Intel Xeon).", "Our DFT code, r²SCAN single point with band energies, 4 runs (5 atoms): from 5 s (121 k-points, bands at 4 k-points) to 8 s (81 k-points, bands at 59 k-points) on 4 vCPUs, summing to 26 s.", "Our DFT code, HSE06 single point with band energies (5 atoms, 100 k-points, bands at 7 k-points): 65 s on 16 vCPUs (AMD EPYC).", "Our DFT code, r²SCAN DFPT Γ-point phonons, permittivity and Born charges with their ground state (5 atoms, 200 k-points, 1,350-point k-mesh for the density and further k-points of its own for the field's response): 44 s on 16 vCPUs (AMD EPYC).", "pydefect, finite-size charge corrections, 11 runs: 2 to 3 s each on 4 vCPUs, summing to 25 s.", "Its runs, timed or not, include those on the perfect crystal, and any on an element, but not those behind its hull of competing phases."]}}